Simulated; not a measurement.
{"formula": "Ba3Sn8Bi", "space_group": "P3m1", "property": "electric field gradients and quadrupole couplings", "method": {"name": "r²SCAN", "program": "dft", "known_error": "In our tests on 74 crystals, 83 quadrupole couplings of various elements lay typically 10% from the measured ones, and within 25% four times in five, though small ones can be far off."}, "notes": ["The gradients are for atoms at rest. Vzz is the tensor's principal value of largest size. A coupling is the size of eQVzz/h, for the isotope's tabulated quadrupole moment Q (Stone, IAEA, INDC(NDS)-0833, 2021, and for Bi arXiv:2503.19488). A site's number counts its element's sites in the structure's order. The gradients are calculated with harder PAW data than usual, which can change the gradients at elements other than Bi by about a tenth.", "Spin–orbit coupling is left out, which can move the gradients at and beside Sn and Bi. In our tests it moved some heavy elements' by next to nothing, and Bi's in Bi₂Se₃ by over half.", "The remaining notes are on the crystal's structure and ground state.", "r²SCAN puts grey tin, the reference for Sn, about 0.1 eV per atom too far below white tin, the metal (against the real difference in Mehl et al., arXiv:2010.07168). So a metal's formation energy can be about 0.1 eV too high for each Sn atom, as our fit to measured intermetallics also finds, with a wide scatter. That changes its energy above the hull only where elemental Sn is a competing phase."], "caution": "Some of these results are doubtful; see the notes after them.", "values": {"sites": {"Ba1": {"Vzz_1e21_V_per_m2": 2.84, "asymmetry": 0.0, "isotope": "137Ba", "quadrupole_coupling_size_MHz": 16.2, "highest_NQR_line_MHz": 8.1}, "Ba2": {"Vzz_1e21_V_per_m2": null}, "Ba3": {"Vzz_1e21_V_per_m2": 0.5, "asymmetry": 0.0, "isotope": "137Ba", "quadrupole_coupling_size_MHz": 2.83, "highest_NQR_line_MHz": 1.42}, "Sn1": {"Vzz_1e21_V_per_m2": 10.9, "asymmetry": 0.0}, "Sn2": {"Vzz_1e21_V_per_m2": -3.18, "asymmetry": 0.0}, "Sn3": {"Vzz_1e21_V_per_m2": -12.4, "asymmetry": 0.9}, "Sn4": {"Vzz_1e21_V_per_m2": -8.52, "asymmetry": 0.99}, "Bi": {"Vzz_1e21_V_per_m2": 47.9, "asymmetry": 0.0, "Vzz_axis": "along c", "isotope": "209Bi", "quadrupole_coupling_size_MHz": 489, "highest_NQR_line_MHz": 81.5}}}, "structure": {"cell": {"a": 6.517, "c": 10.728}, "sites": [["Ba", "1a", 0, 0, 0], ["Ba", "1a", 0, 0, 0.3752], ["Ba", "1b", "1/3", "2/3", 0.5274], ["Sn", "1c", "2/3", "1/3", 0.4634], ["Sn", "1c", "2/3", "1/3", 0.8958], ["Sn", "3d", 0.4929, 0.5071, 0.2059], ["Sn", "3d", 0.8468, 0.1532, 0.6874], ["Bi", "1b", "1/3", "2/3", 0.9648]], "relaxed_in": "r²SCAN", "starting_structure": "a calculated one from the Alexandria database"}, "ground_state": {"method": "r²SCAN", "program": "dft", "energy_above_hull_meV_per_atom": 141, "magnetic_order": "none"}, "notes_on_the_results": {"notes": ["In 10²¹ V/m², Vzz comes out as +0.07 (asymmetry 0.00) at Ba2. That isn't given as a value, since it changes much with the k-points.", "By Löwdin's projections, Bi's p orbital along the axis of Vzz holds 0.93 electrons, and the two across it 1.14 each on average. These counts move charge from anions to cations, so they compare only between sites with like neighbours, and to about 0.03 electron. In our tests such counts followed large changes of a gradient, but not always those of about 10%.", "At Ba1, Ba3, Sn1, Sn2, Sn3 and Sn4, a coarser mesh of k-points may change the gradient by up to a quarter, or by 0.04 × 10²¹ V/m² where it is small.", "Where the asymmetry is near 1, Vzz's sign and axis say little."]}, "run_times": {"this_property": ["r²SCAN single point with electric field gradients (12 atoms, 576 k-points, 800 eV cutoff): 45 s on 16 vCPUs (AMD EPYC).", "r²SCAN single point with electric field gradients (12 atoms, 288 k-points, 800 eV cutoff): 5.9 min on 4 vCPUs (Intel Xeon).", "r²SCAN single point (12 atoms, 288 k-points): 2.0 min on 4 vCPUs (Intel Xeon).", "Together these used 44 vCPU-minutes."]}}